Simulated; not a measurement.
{"formula": "Ni(NO3)2·6H2O", "space_group": "P-1", "property": "band gap", "method": {"name": "HSE06, without phonons or spin–orbit coupling", "program": "dft", "known_error": "In our tests on 44 magnetic insulators of 3d metals, HSE06 missed the measured gap, mostly an edge of absorption, by 0.7 eV on average, and was usually too wide."}, "notes": ["The nitrate ion also absorbs light near 4.1 eV, by an excitation within the ion, which a band gap leaves out (in water at 303 nm: Holliman et al., 2017, Sci. Rep. 7, 11105).", "Excitations within a partly filled d shell can absorb light far below this gap.", "Coordinates of k are in the reciprocal axes of the conventional cell.", "The remaining notes are on the crystal's structure and ground state.", "r²SCAN+U+rVV10 can choose the wrong magnetic order, or give one to a crystal that really has none."], "caution": "The crystal's structure or ground state is in some doubt; see the notes after the results.", "structure": {"cell": {"a": 5.652, "b": 7.597, "c": 11.163, "alpha": 107.13, "beta": 97.64, "gamma": 100.55}, "sites": [["N", "2i", 0.0637, 0.2617, 0.3882], ["N", "2i", 0.2861, 0.0543, 0.1277], ["H", "2i", 0.0858, 0.7191, 0.3957], ["H", "2i", 0.1041, 0.8773, 0.3327], ["H", "2i", 0.1125, 0.1518, 0.887], ["H", "2i", 0.1876, 0.5995, 0.1921], ["H", "2i", 0.2433, 0.4007, 0.1328], ["H", "2i", 0.2731, 0.566, 0.9857], ["H", "2i", 0.2987, 0.6009, 0.6342], ["H", "2i", 0.3405, 0.691, 0.8997], ["H", "2i", 0.3247, 0.013, 0.6211], ["H", "2i", 0.3585, 0.0825, 0.8707], ["H", "2i", 0.3602, 0.1523, 0.5445], ["H", "2i", 0.5537, 0.5472, 0.6377], ["Ni", "2i", 0.3379, 0.3546, 0.7667], ["O", "2i", 0.036, 0.743, 0.3164], ["O", "2i", 0.1501, 0.7782, 0.5891], ["O", "2i", 0.1332, 0.4129, 0.3685], ["O", "2i", 0.1453, 0.1611, 0.1223], ["O", "2i", 0.2044, 0.888, 0.1234], ["O", "2i", 0.2014, 0.1496, 0.3868], ["O", "2i", 0.2477, 0.5675, 0.8975], ["O", "2i", 0.2842, 0.192, 0.8797], ["O", "2i", 0.2982, 0.5364, 0.1441], ["O", "2i", 0.3809, 0.5003, 0.6395], ["O", "2i", 0.4194, 0.1376, 0.6263], ["O", "2i", 0.485, 0.8881, 0.8616]], "relaxed_in": "r²SCAN+U+rVV10 (U = 2.4 eV on Ni)", "starting_structure": "a measured one from the Crystallography Open Database"}, "values": {"band_gap_eV": 5.01, "gap_type": "indirect", "valence_top_at": "zone-boundary point k = (0, 0, 0.5)", "conduction_bottom_at": "zone-boundary point k = (0, 0.5, 0)", "least_direct_gap_eV": 5.09, "least_direct_gap_at": "zone-boundary point k = (0, 0.5, 0)", "sizes_of_the_largest_moments_within_atomic_spheres_μB": {"Ni": 1.74}}, "ground_state": {"method": "r²SCAN+U+rVV10", "program": "dft", "energy_above_hull_meV_per_atom": 0, "band_gap_eV": 3.56, "magnetic_order": "antiferromagnetic", "kind_of_order_is_decided_in_this_method": false}, "notes_on_the_results": {"notes": ["The remaining notes are on the crystal's structure and ground state.", "Its volume ends 8% smaller than in the measured structure from which it began. The calculation leaves out thermal and zero-point expansion.", "The magnetic order is undecided, since the lowest states are too close to rank with confidence."]}, "run_times": {"this_property": ["HSE06 single point with band energies (54 atoms, 18 k-points, bands at 7 k-points, spin-polarised): 3.1 min on 16 vCPUs (Intel Xeon)."]}}